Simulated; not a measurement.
{"formula": "Sr3Cu3Zn", "space_group": "Cmcm", "property": "electric field gradients and quadrupole couplings", "method": {"name": "r²SCAN", "program": "dft", "known_error": "In our tests on 74 crystals, 83 quadrupole couplings of various elements lay typically 10% from the measured ones, and within 25% four times in five, though small ones can be far off."}, "notes": ["The gradients are for atoms at rest. Vzz is the tensor's principal value of largest size. A coupling is the size of eQVzz/h, for the isotope's tabulated quadrupole moment Q (Stone, IAEA, INDC(NDS)-0833, 2021). A site's number counts its element's sites in the structure's order."], "caution": "Some of these results are doubtful; see the notes after them.", "values": {"sites": {"Sr1": {"Vzz_1e21_V_per_m2": 3.45, "asymmetry": 0.04, "isotope": "87Sr", "quadrupole_coupling_size_MHz": 25.4, "highest_NQR_line_MHz": 4.24}, "Sr2": {"Vzz_1e21_V_per_m2": -4.89, "asymmetry": 0.69, "isotope": "87Sr", "quadrupole_coupling_size_MHz": 36.1, "highest_NQR_line_MHz": 5.77}, "Cu1": {"Vzz_1e21_V_per_m2": 4.91, "asymmetry": 0.62, "Vzz_axis": "along a", "isotope": "63Cu", "quadrupole_coupling_size_MHz": 26.1, "highest_NQR_line_MHz": 13.9}, "Cu2": {"Vzz_1e21_V_per_m2": 3.33, "asymmetry": 0.84, "Vzz_axis": "at 89° to its shortest bond (to Zn)", "isotope": "63Cu", "quadrupole_coupling_size_MHz": 17.7, "highest_NQR_line_MHz": 9.83}, "Zn": {"Vzz_1e21_V_per_m2": -3.84, "asymmetry": 0.31, "isotope": "67Zn", "quadrupole_coupling_size_MHz": 11.3, "highest_NQR_line_MHz": 3.34}}}, "structure": {"cell": {"a": 4.365, "b": 11.33, "c": 14.109}, "sites": [["Sr", "4c", 0, 0.0144, 0.25], ["Sr", "8f", 0, 0.269, 0.6056], ["Cu", "4c", 0, 0.3295, 0.25], ["Cu", "8f", 0, 0.445, 0.0799], ["Zn", "4a", 0, 0, 0]], "relaxed_in": "r²SCAN", "starting_structure": "a calculated one from the Alexandria database"}, "ground_state": {"method": "r²SCAN", "program": "dft", "energy_above_hull_meV_per_atom": 50, "magnetic_order": "none"}, "notes_on_the_results": {"notes": ["By Löwdin's projections, Cu1's d orbitals hold 9.77 electrons, and dxy + dx²−y² − (dxz + dyz)/2 − dz² is +0.01, with z along the axis of Vzz; Cu2's d orbitals hold 9.79 electrons, and dxy + dx²−y² − (dxz + dyz)/2 − dz² is −0.01, with z along the axis of Vzz. These counts move charge from anions to cations, so they compare only between sites with like neighbours, and to about 0.03 electron. A positive imbalance makes Vzz more positive, but uneven p orbitals, which aren't counted, often outweigh it.", "At Sr1, Sr2 and Zn, a coarser mesh of k-points may change the gradient by up to a quarter, or by 0.04 × 10²¹ V/m² where it is small.", "Where the asymmetry is near 1, Vzz's sign and axis say little."]}, "run_times": {"this_property": ["r²SCAN single point with electric field gradients, 2 runs (14 atoms): 15 s (288 k-points) and 25 s (576 k-points) on 16 vCPUs (AMD EPYC).", "r²SCAN single point (14 atoms, 288 k-points): 22 s on 16 vCPUs (AMD EPYC).", "Together these used 17 vCPU-minutes."]}}